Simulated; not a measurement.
{"formula": "Rb2Cu2HfSe4", "space_group": "C2/m", "property": "electric field gradients and quadrupole couplings", "method": {"name": "r²SCAN+rVV10", "program": "dft", "known_error": "In our tests on 74 crystals, 83 quadrupole couplings of various elements lay typically 10% from the measured ones, and within 25% four times in five, though small ones can be far off."}, "notes": ["The gradients are for atoms at rest. Vzz is the tensor's principal value of largest size. A coupling is the size of eQVzz/h, for the isotope's tabulated quadrupole moment Q (Stone, IAEA, INDC(NDS)-0833, 2021). A site's number counts its element's sites in the structure's order.", "Spin–orbit coupling is left out, which can move the gradients at and beside Hf. In our tests it moved some heavy elements' by next to nothing, and Bi's in Bi₂Se₃ by over half.", "The remaining notes are on the crystal's structure and ground state.", "r²SCAN+rVV10 puts Cu's and Ag's filled d levels too high, so such a compound's gap is typically 0.6 to 1.1 eV too narrow, and can close."], "caution": "Some of these results are doubtful; see the notes after them.", "structure": {"cell": {"a": 14.503, "b": 3.939, "c": 7.964, "beta": 108.54}, "sites": [["Rb", "4i", 0.1356, 0, 0.5626], ["Cu", "4i", 0.3161, 0, 0.0136], ["Hf", "2a", 0, 0, 0], ["Se", "4i", 0.1923, 0, 0.1745], ["Se", "4i", 0.4814, 0, 0.2209]], "relaxed_in": "r²SCAN+rVV10", "starting_structure": "a calculated one from the Alexandria database"}, "values": {"sites": {"Rb": {"Vzz_1e21_V_per_m2": -4.32, "asymmetry": 0.08, "isotope": "87Rb", "quadrupole_coupling_size_MHz": 13.9, "highest_NQR_line_MHz": 6.98}, "Cu": {"Vzz_1e21_V_per_m2": 1.38, "asymmetry": 0.85, "Vzz_axis": "at 23° to its shortest bond (to Se)", "isotope": "63Cu", "quadrupole_coupling_size_MHz": 7.36, "highest_NQR_line_MHz": 4.1}, "Hf": {"Vzz_1e21_V_per_m2": -9.94, "asymmetry": 0.33, "isotope": "177Hf", "quadrupole_coupling_size_MHz": 810, "highest_NQR_line_MHz": 172}, "Se1": {"Vzz_1e21_V_per_m2": 7.44, "asymmetry": 0.53}, "Se2": {"Vzz_1e21_V_per_m2": -3.7, "asymmetry": 0.01}}}, "ground_state": {"method": "r²SCAN+rVV10", "program": "dft", "energy_above_hull_meV_per_atom": 0, "magnetic_order": "none"}, "notes_on_the_results": {"notes": ["By Löwdin's projections, Cu's d orbitals hold 9.81 electrons, and dxy + dx²−y² − (dxz + dyz)/2 − dz² is +0.02, with z along the axis of Vzz. These counts move charge from anions to cations, so they compare only between sites with like neighbours, and to about 0.03 electron. A positive imbalance makes Vzz more positive, but uneven p orbitals, which aren't counted, often outweigh it.", "Where the asymmetry is near 1, Vzz's sign and axis say little."]}, "run_times": {"this_property": ["r²SCAN+rVV10 single point with electric field gradients, 2 runs (9 atoms): 57 s (864 k-points) and 89 s (2,112 k-points) on 16 vCPUs (Intel Xeon).", "r²SCAN+rVV10 single point (9 atoms, 480 k-points): 40 s on 16 vCPUs (Intel Xeon).", "Together these used 50 vCPU-minutes."]}}